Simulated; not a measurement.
{"formula": "Tl2Cu3NpF12", "space_group": "R-3m", "property": "magnetic ground state among collinear orders", "method": {"name": "r²SCAN+U+rVV10 (U = 3 eV on Cu)", "program": "dft", "known_error": "It can choose the wrong order, or give one to a crystal that really has none, and on three antiferromagnets of divalent Cu in our tests, r²SCAN with a U made the strongest coupling 1.3 to 1.9 times the measured one."}, "notes": ["The moments are spins alone, and a site's is that within a sphere whose radius is about 0.4 of its atom's shortest bond.", "A label such as F1 counts that element's sites, in the structure's order.", "The values with spin–orbit coupling rest on a further run, with no atom moved and the spins started along c. All the others leave it out. A small change in an actinide's spin doesn't show that the coupling matters little.", "A partly filled 5f shell has several states in r²SCAN, and a calculation can end in one that is up to 0.1 eV per atom above the lowest, with another gap and another ranking of the magnetic orders.", "The moments on neptunium are the spins alone, without the orbital moment, which opposes the spin and is usually as large or larger. The real moments on neptunium, and their order, may be quite different, or they may vanish.", "r²SCAN puts the filled 5f levels of neptunium too high and the empty ones too low, so the real gap may be much wider than r²SCAN's, as it was by 1.5 to 2 eV in our tests of three dioxides.", "With spin–orbit coupling a gap in r²SCAN+U+rVV10 is usually too narrow, so it needn't be nearer the real one than the gap without.", "Where Cu is beyond divalent, the gap and the moments can be false: r²SCAN with a U gave both to LaCuO₃, whose films are paramagnetic metals (Wang et al., arXiv:2504.07369, 2025)."], "caution": "Some of these results are doubtful; see the notes after them.", "structure": {"cell": {"a": 7.134, "c": 20.441}, "sites": [["Tl", "6c", 0, 0, 0.4123], ["Cu", "9d", 0.5, 0, 0.5], ["Np", "3a", 0, 0, 0], ["F", "18h", 0.1332, 0.8668, 0.1772], ["F", "18h", 0.147, 0.853, 0.9424]], "relaxed_in": "r²SCAN+U+rVV10 (U = 3 eV on Cu)", "starting_structure": "a calculated one from the Alexandria database"}, "values": {"magnetic_order": "ferrimagnetic", "kind_of_order_is_decided_in_this_method": false, "net_moment_μB_per_formula_unit": 2.0, "magnetisation_T": 0.078, "site_moments_μB": {"Cu": [0.79, -0.81], "Np": 2.57, "F1": [0.0, -0.08]}, "with_spin_orbit": {"sizes_of_spin_moments_μB": {"Cu": 0.8, "Np": 2.44}, "net_spin_moment_μB_per_formula_unit": 1.87}, "without_it_on_the_same_k_points": {"sizes_of_spin_moments_μB": {"Cu": 0.8, "Np": 2.57}, "net_spin_moment_μB_per_formula_unit": 2.0}, "list_of_orders": [{"order": "the ground state's order (spins opposed in 2/3 of the Cu–Cu pairs at 3.57 Å and 2/3 of the Cu–Np pairs at 3.98 Å)", "energy_meV_per_magnetic_atom": -14.3}, {"order": "spins opposed in 2/3 of the Cu–Cu pairs at 3.57 Å and 1/3 of the Cu–Np pairs at 3.98 Å", "energy_meV_per_magnetic_atom": -14.1}, {"order": "spins opposed in 1/3 of the Cu–Cu pairs at 3.57 Å and 5/6 of the Cu–Np pairs at 3.98 Å", "energy_meV_per_magnetic_atom": -7.8}, {"order": "Cu opposed to Np (spins opposed in none of the Cu–Cu pairs at 3.57 Å and all of the Cu–Np pairs at 3.98 Å)", "energy_meV_per_magnetic_atom": -0.6}, {"order": "parallel spins", "energy_meV_per_magnetic_atom": 0}]}, "ground_state": {"method": "r²SCAN+U+rVV10", "program": "dft", "energy_above_hull_meV_per_atom": 84}, "notes_on_the_results": {"notes": ["By their coarse meshes of k-points, the list's energies can be several meV off.", "The crystal's strongest bonds, judged by their lengths, formed layers before its relaxation, and now form a three-dimensional network.", "The magnetic order is undecided, since the lowest states are too close to rank with confidence. One of them has a net moment of 4.0 μB per formula unit, and the values are for another. Spins are opposed in 2/3 of the Cu–Cu pairs at 3.57 Å and in 2/3 of the Cu–Np pairs at 3.98 Å.", "This is the lowest state found from 15 collinear starts. The list's distances and energies, per Cu or Np atom, are from rougher runs with fewer k-points, on the structure relaxed from parallel spins. With the two compared states relaxed and with the full k-points, this state lies 15.0 meV per Cu or Np atom below parallel spins. The list leaves out further states, from −7.4 up.", "In its magnetic order, a distortion shifts atoms by up to 0.02 Å, which is averaged out in the structure that is given.", "The electrons with a U may settle in several states, and this is the lowest that a search found in this cell."]}}